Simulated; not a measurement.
{"formula": "CsTaVS5", "space_group": "P-1", "property": "relaxed structure and formation energy", "method": {"name": "r²SCAN+rVV10", "program": "dft"}, "notes": ["A learned potential took the relaxation's first steps, and DFT finished it. No distortion of lower symmetry was looked for, except any that an order of spins or orbitals brings, so the crystal may be unstable against one.", "The values with spin–orbit coupling rest on a further run, with no atom moved and the spins started along c. All the others leave it out.", "The hull is built from a list of measured and predicted phases of these elements, in the same method. Most of those were relaxed by a learned potential and then loosely by DFT, which in a few left the potential's cell as it was.", "In our tests the cohesive energies of 22 transition metals missed by 0.4 eV per atom on average, and a compound carries its elements' errors in proportion.", "A label such as S1 counts that element's sites, in the structure's order.", "The formation energy is relative to bcc Cs, bcc Ta, bcc V and orthorhombic S₈.", "Our list of phases has no other structure of this formula, so none was compared.", "Its gap is called direct or indirect in the zone of the magnetic cell, which is twice as large as the crystal's primitive cell and folds its bands.", "Without a U, the gap in r²SCAN+rVV10 of a compound with moments on an open d shell can be several times too narrow.", "r²SCAN+rVV10 can choose the wrong magnetic order, or give one to a crystal that really has none."], "caution": "Some of these results are doubtful; see the notes after them.", "values": {"formation_energy_eV_per_atom": -1.208, "energy_above_hull_meV_per_atom": 50, "cohesive_energy_eV_per_atom": 4.89, "band_gap_eV": 0.5, "gap_is_direct": false, "least_direct_gap_eV": 0.54, "density_g_per_cm3": 4.25, "volume_Å3_per_atom": 25.67, "magnetic_order": "antiferromagnetic", "kind_of_order_is_decided_in_this_method": false, "net_moment_μB_per_formula_unit": 0.0, "formation_energy_with_spin_orbit_eV_per_atom": -1.206, "band_gap_with_spin_orbit_eV": 0.5, "dimensions_of_bonding": 3, "is_polar": false, "nearest_neighbours_Å": {"V–S": 2.21, "Ta–S": 2.29, "Cs–S": 3.41}, "neighbours": {"Cs": "10 S at 3.41 to 4.19 Å [1 more S at 4.55 Å]", "Ta": "6 S at 2.29 to 2.67 Å [TaS₆ octahedron, uneven bonds, angles 78 to 103°]", "V": "5 S (4 at 2.21 to 2.26 and 1 at 2.64 Å) and 1 V at 2.91 Å [VS₅ trigonal bipyramid]", "S1": "2 Ta at 2.29 and 2.63 Å (92° apart) and 2 Cs at 3.41 and 3.68 Å", "S2": "1 V at 2.24 Å, 1 Ta at 2.42 Å (V–S–Ta 95°) and 3 Cs (1 at 3.46, 1 at 3.57 and 1 at 4.19 Å)", "S3": "1 V at 2.23 Å, 1 Ta at 2.44 Å (V–S–Ta 104°) and 2 Cs at 3.48 and 3.78 Å", "S4": "2 Ta at 2.34 and 2.67 Å, 1 V at 2.64 Å and 1 Cs at 3.59 Å", "S5": "2 V at 2.21 and 2.26 Å (81° apart) and 2 Cs at 3.57 and 3.64 Å"}, "shortest_distances_of_other_pairs_Å": {"Ta–V": 3.43, "Ta–Ta": 3.54}, "lowest_mixture_of_other_formulas": [{"formula": "CsTaS3", "space_group": "Pnma", "share_of_atoms": 0.625, "formation_energy_eV_per_atom": -1.374, "structure_is_from": "Alexandria"}, {"formula": "V5S8", "space_group": "C2/m", "share_of_atoms": 0.271, "formation_energy_eV_per_atom": -1.218, "structure_is_from": "the Materials Project"}, {"formula": "VS4", "space_group": "C2/c", "share_of_atoms": 0.104, "formation_energy_eV_per_atom": -0.661, "structure_is_from": "the Materials Project"}], "energy_above_that_mixture_meV_per_atom": 50}, "structure": {"cell": {"a": 7.125, "b": 7.552, "c": 8.992, "alpha": 64.34, "beta": 88.41, "gamma": 71.71}, "sites": [["Cs", "2i", 0.0981, 0.1672, 0.1812], ["Ta", "2i", 0.2574, 0.4647, 0.499], ["V", "2i", 0.4904, 0.5304, 0.1496], ["S", "2i", 0.0815, 0.2474, 0.5275], ["S", "2i", 0.187, 0.6799, 0.2007], ["S", "2i", 0.2726, 0.3624, 0.7974], ["S", "2i", 0.4234, 0.7213, 0.5285], ["S", "2i", 0.4289, 0.7605, 0.877]], "relaxed_in": "r²SCAN+rVV10", "before_relaxation": {"source": "a calculated one from the Open Quantum Materials Database", "space_group": "P-1", "cell": {"a": 7.14, "b": 8.134, "c": 8.969, "alpha": 64.76, "beta": 88, "gamma": 72.2}, "sites": [["Cs", "2i", 0.1112, 0.1414, 0.1865], ["Ta", "2i", 0.2571, 0.4681, 0.4959], ["V", "2i", 0.4903, 0.5322, 0.1496], ["S", "2i", 0.0773, 0.2691, 0.5168], ["S", "2i", 0.1914, 0.6806, 0.2016], ["S", "2i", 0.2724, 0.3684, 0.7972], ["S", "2i", 0.4253, 0.7028, 0.5343], ["S", "2i", 0.4322, 0.7395, 0.8775]]}}, "notes_on_the_results": {"notes": ["Through its 6 S, Ta shares edges with 2 Ta and 2 V. Through its 5 S, V shares edges with 2 Ta and 1 V. That count leaves out Cs.", "The magnetic order is undecided, since the lowest states are too close to rank with confidence.", "The gap depends on the order: in r²SCAN+rVV10 and on the same k-points, another state, with a net moment of 1.0 μB per formula unit, has a gap that is 0.11 eV narrower."], "on_the_method": {"known_error": "On compounds with a large volume per atom in our tests, it missed measured formation enthalpies by 0.06 eV per atom and volumes by 1.7% on average. Its competing phases and elements may have used any of our builds. Put on one zero, their energies agreed within 0.13 meV per atom in nine of ten, but about one magnetic run in fifty ended in another state."}}, "run_times": {"relaxation_and_ground_state": ["The learned potential PET-OMat, first guess at the structure, which DFT may not use (16 atoms): 11 s on 4 vCPUs (AMD EPYC).", "r²SCAN+rVV10 single point, 34 runs: from 6 s (16 atoms, 36 k-points, light settings) to 77 s (32 atoms, 60 k-points, spin-polarised) on 16 vCPUs, summing to 16 min.", "r²SCAN+rVV10 relaxation, 4 runs (spin-polarised): from 15 s (16 atoms, 48 k-points, 2 steps) to 91 s (32 atoms, 24 k-points, 9 steps) on 16 vCPUs (Intel Xeon), summing to 3.1 min.", "r²SCAN+rVV10 single point with band energies, 3 runs (32 atoms, spin-polarised): from 38 s (18 k-points, bands at 13 k-points) to 4.3 min (60 k-points, bands at 82 k-points) on 16 vCPUs (Intel Xeon), summing to 8.0 min.", "r²SCAN+rVV10+SOC single point with band energies (32 atoms, 18 k-points, bands at 13 k-points): 2.0 min on 16 vCPUs (Intel Xeon).", "Together these used 7.8 vCPU-hours."]}}